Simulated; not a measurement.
{"material": "amorphous Si₀.₉P₀.₁O₂.₀₅ on GaN", "family": "amorphous insulators on GaN and silicon carbide", "design": {"channel": "GaN", "host": "Si", "guest": "P", "share": 0.1, "nitrogen": 0}, "what": "one periodic stack of amorphous Si₀.₉P₀.₁O₂.₀₅ and GaN(0001), with two interfaces", "formula": "Ga120H18N120O91P4Si36", "method": "Quenched from the melt with the learned potential PET-MAD, and partly relaxed in r²SCAN with the channel's inner planes held. The barriers use this stack's line-up, HSE06 edges for the channel, and dielectric-dependent PBE0 edges for the vibrating glass. The channel is two mirrored halves, whose backs are capped with hydrogen and face each other across a gap.", "check_against_measurements": {"summary": "Barriers for holes were compared with 18 photoemission values from three groups, mostly of simple oxides on GaN. A change of insulator within one group's values was 0.63 eV off, against 1.03 eV for predicting no change, but among the metal oxides alone it was hardly better than predicting no change. Barriers for electrons failed the same check (1.6 eV off, no better than no change), and oxynitrides, the interface's own dipole and the other properties are unchecked.", "properties": {"barrier for holes": {"bar": "missed, with an error in a change of 0.63 eV, where 0.5 was allowed and predicting no change gives 1.03", "least_change_taken_as_resolved": "0.65 eV"}}, "failed": {"barrier for electrons": "an error in a change of 1.63 eV, against a bar of 0.50 and 1.60 for predicting no change"}}, "known_limit": "Against 12 measured cases on GaN and SiC, ten of this method's conduction edges were within about 0.8 eV, as often high as low. MgO's was about 3 eV too low, and that of an oxide of Al and Ti 1.5 eV too high. So a change in the barrier for electrons between insulators was no better than predicting none.", "caveats": ["By our own rule, a cell is partly crystallised if its cations' strongest Bragg peak is over half a perfect crystal's. Glassy ones have 0.15 to 0.4 of it, and some lie between.", "The hybrid's gaps of these glasses can miss those of real films by about 2 eV either way. Silica's is 9.9 eV against a measured 8.9 (Afanas'ev and Stesmans, 2000), and MgO's barriers on GaN are 2.3 eV for holes and 0.1 for electrons, against a measured 1.2 and 2.8 (Supardan and colleagues, 2019)."], "against_photoemission": "This very pair wasn't compared. In the check's SiO₂ on GaN, the barrier for holes is within 0.1 eV of the median of 2 series of measurements (whose values span 1.2 eV). This design may miss by another amount.", "quench_ps": 13.8, "partly_crystallised": false, "strongest_bragg_peak_of_the_cations": 0.186, "barriers_ev": {"electrons": 4.539, "holes": 2.025}, "r2scan_gap_at_one_k_point_ev": 0.721, "largest_force_left_ev_angstrom": 0.059, "structure_from_learned_potential": {"lattice_angstrom": [[9.567, 5.524, 0.0], [-9.567, 5.524, 0.0], [0.0, 0.0, 47.096]], "sites_fractional": [["Ga", 0.003, 0.5003, 0.5951], ["Ga", 0.1661, 0.8347, 0.599], ["Ga", 0.9888, 0.9872, 0.5936], ["Ga", 0.176, 0.3245, 0.5942], ["Ga", 0.3326, 0.6665, 0.5963], ["Ga", 0.3386, 0.1778, 0.5979], ["Ga", 0.5025, 0.5034, 0.5907], ["Ga", 0.6674, 0.8482, 0.5961], ["Ga", 0.5141, 0.9971, 0.5957], ["Ga", 0.6633, 0.3298, 0.596], ["Ga", 0.8396, 0.6665, 0.599], ["Ga", 0.8423, 0.1739, 0.5931], ["N", 0.1699, 0.6717, 0.5828], ["N", 0.3423, 0.0062, 0.5867], ["N", 0.1612, 0.1531, 0.5817], ["N", 0.3333, 0.4983, 0.5822], ["N", 0.4946, 0.8268, 0.5801], ["N", 0.5008, 0.3372, 0.5809], ["N", 0.6708, 0.6748, 0.5858], ["N", 0.8325, 0.003, 0.5797], ["N", 0.6697, 0.1685, 0.5815], ["N", 0.8303, 0.4952, 0.5823], ["N", 0.0008, 0.8267, 0.5816], ["N", 0.0142, 0.3382, 0.5819], ["Ga", 0.1674, 0.6683, 0.5413], ["Ga", 0.3342, 0.0003, 0.5424], ["Ga", 0.1656, 0.1643, 0.5403], ["Ga", 0.3323, 0.5004, 0.54], ["Ga", 0.4993, 0.8326, 0.5398], ["Ga", 0.5001, 0.3325, 0.5398], ["Ga", 0.6696, 0.6697, 0.5412], ["Ga", 0.8331, 0.0003, 0.5395], ["Ga", 0.6666, 0.1669, 0.5404], ["Ga", 0.8326, 0.4993, 0.5412], ["Ga", 0.0004, 0.8315, 0.5408], ["Ga", 0.0018, 0.3344, 0.5403], ["N", 0.0, 0.5, 0.527], ["N", 0.1667, 0.8333, 0.527], ["N", 0.0, 0.0, 0.527], ["N", 0.1667, 0.3333, 0.527], ["N", 0.3333, 0.6667, 0.527], ["N", 0.3333, 0.1667, 0.527], ["N", 0.5, 0.5, 0.527], ["N", 0.6667, 0.8333, 0.527], ["N", 0.5, 0.0, 0.527], ["N", 0.6667, 0.3333, 0.527], ["N", 0.8333, 0.6667, 0.527], ["N", 0.8333, 0.1667, 0.527], ["Ga", 0.0, 0.5, 0.4855], ["Ga", 0.1667, 0.8333, 0.4855], ["Ga", 0.0, 0.0, 0.4855], ["Ga", 0.1667, 0.3333, 0.4855], ["Ga", 0.3333, 0.6667, 0.4855], ["Ga", 0.3333, 0.1667, 0.4855], ["Ga", 0.5, 0.5, 0.4855], ["Ga", 0.6667, 0.8333, 0.4855], ["Ga", 0.5, 0.0, 0.4855], ["Ga", 0.6667, 0.3333, 0.4855], ["Ga", 0.8333, 0.6667, 0.4855], ["Ga", 0.8333, 0.1667, 0.4855], ["N", 0.1667, 0.6667, 0.4719], ["N", 0.3333, 1.0, 0.4719], ["N", 0.1667, 0.1667, 0.4719], ["N", 0.3333, 0.5, 0.4719], ["N", 0.5, 0.8333, 0.4719], ["N", 0.5, 0.3333, 0.4719], ["N", 0.6667, 0.6667, 0.4719], ["N", 0.8333, 1.0, 0.4719], ["N", 0.6667, 0.1667, 0.4719], ["N", 0.8333, 0.5, 0.4719], ["N", 0.0, 0.8333, 0.4719], ["N", 1.0, 0.3333, 0.4719], ["Ga", 0.1667, 0.6667, 0.4303], ["Ga", 0.3333, 1.0, 0.4303], ["Ga", 0.1667, 0.1667, 0.4303], ["Ga", 0.3333, 0.5, 0.4303], ["Ga", 0.5, 0.8333, 0.4303], ["Ga", 0.5, 0.3333, 0.4303], ["Ga", 0.6667, 0.6667, 0.4303], ["Ga", 0.8333, 1.0, 0.4303], ["Ga", 0.6667, 0.1667, 0.4303], ["Ga", 0.8333, 0.5, 0.4303], ["Ga", 0.0, 0.8333, 0.4303], ["Ga", 1.0, 0.3333, 0.4303], ["N", 0.0, 0.5, 0.4167], ["N", 0.1667, 0.8333, 0.4167], ["N", 0.0, 0.0, 0.4167], ["N", 0.1667, 0.3333, 0.4167], ["N", 0.3333, 0.6667, 0.4167], ["N", 0.3333, 0.1667, 0.4167], ["N", 0.5, 0.5, 0.4167], ["N", 0.6667, 0.8333, 0.4167], ["N", 0.5, 0.0, 0.4167], ["N", 0.6667, 0.3333, 0.4167], ["N", 0.8333, 0.6667, 0.4167], ["N", 0.8333, 0.1667, 0.4167], ["Ga", 0.0, 0.5, 0.3752], ["Ga", 0.1667, 0.8333, 0.3752], ["Ga", 0.0, 0.0, 0.3752], ["Ga", 0.1667, 0.3333, 0.3752], ["Ga", 0.3333, 0.6667, 0.3752], ["Ga", 0.3333, 0.1667, 0.3752], ["Ga", 0.5, 0.5, 0.3752], ["Ga", 0.6667, 0.8333, 0.3752], ["Ga", 0.5, 0.0, 0.3752], ["Ga", 0.6667, 0.3333, 0.3752], ["Ga", 0.8333, 0.6667, 0.3752], ["Ga", 0.8333, 0.1667, 0.3752], ["N", 0.1667, 0.6667, 0.3616], ["N", 0.3333, 1.0, 0.3616], ["N", 0.1667, 0.1667, 0.3616], ["N", 0.3333, 0.5, 0.3616], ["N", 0.5, 0.8333, 0.3616], ["N", 0.5, 0.3333, 0.3616], ["N", 0.6667, 0.6667, 0.3616], ["N", 0.8333, 1.0, 0.3616], ["N", 0.6667, 0.1667, 0.3616], ["N", 0.8333, 0.5, 0.3616], ["N", 0.0, 0.8333, 0.3616], ["N", 1.0, 0.3333, 0.3616], ["H", 0.3333, 1.0, 0.3399], ["H", 0.1667, 0.1667, 0.3399], ["H", 0.3333, 0.5, 0.3399], ["H", 0.5, 0.8333, 0.3399], ["H", 0.6667, 0.6667, 0.3399], ["H", 0.6667, 0.1667, 0.3399], ["H", 0.8333, 0.5, 0.3399], ["H", 0.0, 0.8333, 0.3399], ["H", 1.0, 0.3333, 0.3399], ["Ga", 0.0014, 0.4945, 0.9956], ["Ga", 0.1614, 0.8273, 0.9998], ["Ga", 0.9887, 0.9912, 0.0016], ["Ga", 0.1795, 0.3422, 0.9982], ["Ga", 0.3228, 0.6625, 1.0], ["Ga", 0.3271, 0.1794, 0.9995], ["Ga", 0.5071, 0.5054, 0.0018], ["Ga", 0.6644, 0.8426, 0.0026], ["Ga", 0.4901, 0.9735, 0.9978], ["Ga", 0.6621, 0.3281, 0.9993], ["Ga", 0.8355, 0.6703, 0.0046], ["Ga", 0.8281, 0.163, 0.0021], ["N", 0.1559, 0.6597, 0.0143], ["N", 0.3323, 0.0045, 0.0095], ["N", 0.1547, 0.1609, 0.0134], ["N", 0.3408, 0.5028, 0.0148], ["N", 0.4914, 0.8199, 0.0169], ["N", 0.5006, 0.3324, 0.0138], ["N", 0.6719, 0.6761, 0.0137], ["N", 0.8316, 0.0033, 0.0158], ["N", 0.6584, 0.1595, 0.0122], ["N", 0.8316, 0.4983, 0.0115], ["N", 0.0014, 0.833, 0.0152], ["N", 0.9974, 0.3282, 0.0118], ["Ga", 0.1652, 0.665, 0.0549], ["Ga", 0.3339, 0.0009, 0.0535], ["Ga", 0.1651, 0.1665, 0.055], ["Ga", 0.334, 0.501, 0.0554], ["Ga", 0.4982, 0.8317, 0.0565], ["Ga", 0.5001, 0.3327, 0.0552], ["Ga", 0.6664, 0.668, 0.0558], ["Ga", 0.8335, 0.0008, 0.0565], ["Ga", 0.6649, 0.165, 0.0545], ["Ga", 0.8342, 0.4988, 0.0545], ["Ga", 0.0016, 0.834, 0.0562], ["Ga", 0.0005, 0.3335, 0.0542], ["N", 0.0, 0.5, 0.0687], ["N", 0.1667, 0.8333, 0.0687], ["N", 0.0, 0.0, 0.0687], ["N", 0.1667, 0.3333, 0.0687], ["N", 0.3333, 0.6667, 0.0687], ["N", 0.3333, 0.1667, 0.0687], ["N", 0.5, 0.5, 0.0687], ["N", 0.6667, 0.8333, 0.0687], ["N", 0.5, 0.0, 0.0687], ["N", 0.6667, 0.3333, 0.0687], ["N", 0.8333, 0.6667, 0.0687], ["N", 0.8333, 0.1667, 0.0687], ["Ga", 0.0, 0.5, 0.1103], ["Ga", 0.1667, 0.8333, 0.1103], ["Ga", 0.0, 0.0, 0.1103], ["Ga", 0.1667, 0.3333, 0.1103], ["Ga", 0.3333, 0.6667, 0.1103], ["Ga", 0.3333, 0.1667, 0.1103], ["Ga", 0.5, 0.5, 0.1103], ["Ga", 0.6667, 0.8333, 0.1103], ["Ga", 0.5, 0.0, 0.1103], ["Ga", 0.6667, 0.3333, 0.1103], ["Ga", 0.8333, 0.6667, 0.1103], ["Ga", 0.8333, 0.1667, 0.1103], ["N", 0.1667, 0.6667, 0.1239], ["N", 0.3333, 1.0, 0.1239], ["N", 0.1667, 0.1667, 0.1239], ["N", 0.3333, 0.5, 0.1239], ["N", 0.5, 0.8333, 0.1239], ["N", 0.5, 0.3333, 0.1239], ["N", 0.6667, 0.6667, 0.1239], ["N", 0.8333, 1.0, 0.1239], ["N", 0.6667, 0.1667, 0.1239], ["N", 0.8333, 0.5, 0.1239], ["N", 0.0, 0.8333, 0.1239], ["N", 1.0, 0.3333, 0.1239], ["Ga", 0.1667, 0.6667, 0.1654], ["Ga", 0.3333, 1.0, 0.1654], ["Ga", 0.1667, 0.1667, 0.1654], ["Ga", 0.3333, 0.5, 0.1654], ["Ga", 0.5, 0.8333, 0.1654], ["Ga", 0.5, 0.3333, 0.1654], ["Ga", 0.6667, 0.6667, 0.1654], ["Ga", 0.8333, 1.0, 0.1654], ["Ga", 0.6667, 0.1667, 0.1654], ["Ga", 0.8333, 0.5, 0.1654], ["Ga", 0.0, 0.8333, 0.1654], ["Ga", 1.0, 0.3333, 0.1654], ["N", 0.0, 0.5, 0.179], ["N", 0.1667, 0.8333, 0.179], ["N", 0.0, 0.0, 0.179], ["N", 0.1667, 0.3333, 0.179], ["N", 0.3333, 0.6667, 0.179], ["N", 0.3333, 0.1667, 0.179], ["N", 0.5, 0.5, 0.179], ["N", 0.6667, 0.8333, 0.179], ["N", 0.5, 0.0, 0.179], ["N", 0.6667, 0.3333, 0.179], ["N", 0.8333, 0.6667, 0.179], ["N", 0.8333, 0.1667, 0.179], ["Ga", 0.0, 0.5, 0.2206], ["Ga", 0.1667, 0.8333, 0.2206], ["Ga", 0.0, 0.0, 0.2206], ["Ga", 0.1667, 0.3333, 0.2206], ["Ga", 0.3333, 0.6667, 0.2206], ["Ga", 0.3333, 0.1667, 0.2206], ["Ga", 0.5, 0.5, 0.2206], ["Ga", 0.6667, 0.8333, 0.2206], ["Ga", 0.5, 0.0, 0.2206], ["Ga", 0.6667, 0.3333, 0.2206], ["Ga", 0.8333, 0.6667, 0.2206], ["Ga", 0.8333, 0.1667, 0.2206], ["N", 0.1667, 0.6667, 0.2342], ["N", 0.3333, 1.0, 0.2342], ["N", 0.1667, 0.1667, 0.2342], ["N", 0.3333, 0.5, 0.2342], ["N", 0.5, 0.8333, 0.2342], ["N", 0.5, 0.3333, 0.2342], ["N", 0.6667, 0.6667, 0.2342], ["N", 0.8333, 1.0, 0.2342], ["N", 0.6667, 0.1667, 0.2342], ["N", 0.8333, 0.5, 0.2342], ["N", 0.0, 0.8333, 0.2342], ["N", 1.0, 0.3333, 0.2342], ["H", 0.3333, 1.0, 0.2558], ["H", 0.1667, 0.1667, 0.2558], ["H", 0.3333, 0.5, 0.2558], ["H", 0.5, 0.8333, 0.2558], ["H", 0.6667, 0.6667, 0.2558], ["H", 0.6667, 0.1667, 0.2558], ["H", 0.8333, 0.5, 0.2558], ["H", 0.0, 0.8333, 0.2558], ["H", 1.0, 0.3333, 0.2558], ["O", 0.0078, 0.6252, 0.6803], ["O", 0.8425, 0.1574, 0.95], ["O", 0.2974, 0.083, 0.6555], ["Si", 0.8854, 0.8529, 0.7143], ["O", 0.7264, 0.6099, 0.8393], ["O", 0.9592, 0.8949, 0.6833], ["O", 0.136, 0.6763, 0.7279], ["O", 0.0138, 0.4217, 0.7105], ["Si", 0.8024, 0.2592, 0.8825], ["O", 0.4312, 0.8783, 0.769], ["O", 0.2355, 0.627, 0.8502], ["O", 0.5228, 0.7558, 0.7362], ["Si", 0.6919, 0.0103, 0.9424], ["O", 0.4404, 0.3288, 0.9209], ["Si", 0.7874, 0.4579, 0.781], ["O", 0.9001, 0.0349, 0.7877], ["O", 0.6499, 0.1053, 0.6684], ["O", 0.2055, 0.6395, 0.9277], ["O", 0.6295, 0.4234, 0.7723], ["O", 0.0337, 0.4815, 0.8154], ["O", 0.586, 0.0439, 0.9257], ["O", 0.777, 0.3653, 0.8094], ["O", 0.1329, 0.8377, 0.6372], ["O", 0.5496, 0.1902, 0.7494], ["O", 0.4719, 0.5728, 0.8645], ["Si", 0.2205, 0.2406, 0.845], ["O", 0.9452, 0.2344, 0.7496], ["Si", 0.4251, 0.2674, 0.8892], ["O", 0.7842, 0.541, 0.9362], ["O", 0.3684, 0.6612, 0.6335], ["O", 0.8891, 0.898, 0.9693], ["Si", 0.0004, 0.0135, 0.8091], ["O", 0.5451, 0.5142, 0.964], ["O", 0.0864, 0.3552, 0.9264], ["O", 0.7055, 0.0191, 0.7521], ["O", 0.0807, 0.1316, 0.6558], ["O", 0.5222, 0.779, 0.679], ["O", 0.2133, 0.7487, 0.8017], ["Si", 0.2475, 0.1987, 0.6571], ["Si", 0.8457, 0.6503, 0.9071], ["O", 0.3043, 0.2873, 0.6269], ["Si", 0.5673, 0.8746, 0.7598], ["O", 0.5464, 0.3835, 0.8688], ["O", 0.2134, 0.8993, 0.7553], ["P", 0.7918, 0.4075, 0.9409], ["O", 0.6657, 0.3081, 0.9595], ["O", 0.5489, 0.2199, 0.6898], ["O", 0.6713, 0.1312, 0.8664], ["Si", 0.88, 0.6904, 0.8233], ["O", 0.3491, 0.5037, 0.932], ["Si", 0.5596, 0.714, 0.7064], ["O", 0.3309, 0.2327, 0.8235], ["O", 0.5013, 0.3749, 0.7272], ["Si", 0.4487, 0.0001, 0.9055], ["O", 0.2711, 0.2244, 0.8766], ["Si", 0.8684, 0.0681, 0.7562], ["O", 0.6228, 0.8297, 0.7882], ["O", 0.3099, 0.913, 0.9241], ["Si", 0.6116, 0.5533, 0.8655], ["Si", 0.9136, 0.5486, 0.6525], ["O", 0.5009, 0.9306, 0.825], ["O", 0.0134, 0.6859, 0.8375], ["Si", 0.7379, 0.0614, 0.6487], ["O", 0.4465, 0.1337, 0.8926], ["Si", 0.3405, 0.5602, 0.8451], ["O", 0.3526, 0.0295, 0.7991], ["Si", 0.621, 0.3308, 0.6629], ["O", 0.5156, 0.9918, 0.713], ["P", 0.6104, 0.1248, 0.6996], ["O", 0.4527, 0.5489, 0.7027], ["O", 0.899, 0.9114, 0.6275], ["Si", 0.9383, 0.9812, 0.6585], ["Si", 0.2408, 0.9166, 0.6632], ["O", 0.0647, 0.1152, 0.8371], ["Si", 0.3017, 0.8855, 0.7815], ["O", 0.6979, 0.6275, 0.8938], ["O", 0.1842, 0.4952, 0.9732], ["O", 0.3576, 0.8032, 0.9699], ["O", 0.1988, 0.8995, 0.6967], ["O", 0.6258, 0.9504, 0.6251], ["Si", 0.578, 0.9692, 0.8562], ["O", 0.9262, 0.4432, 0.957], ["O", 0.8788, 0.3775, 0.858], ["Si", 0.8901, 0.9196, 0.9354], ["O", 0.7551, 0.2245, 0.7135], ["O", 0.6488, 0.8706, 0.8483], ["Si", 0.2054, 0.5021, 0.9387], ["O", 0.7865, 0.4051, 0.6661], ["O", 0.7203, 0.747, 0.7085], ["O", 0.9233, 0.8525, 0.8195], ["O", 0.296, 0.2916, 0.9687], ["O", 0.7396, 0.9104, 0.9269], ["O", 0.4296, 0.6524, 0.818], ["Si", 0.1018, 0.5816, 0.6998], ["P", 0.8945, 0.3499, 0.8253], ["Si", 0.5529, 0.8149, 0.8184], ["O", 0.2444, 0.6203, 0.6832], ["O", 0.9095, 0.9872, 0.7326], ["O", 0.97, 0.7871, 0.7297], ["O", 0.113, 0.7781, 0.9624], ["Si", 0.2995, 0.139, 0.7953], ["O", 0.3032, 0.2883, 0.686], ["Si", 0.8915, 0.3263, 0.7327], ["O", 0.0098, 0.5116, 0.6329], ["Si", 0.2407, 0.7808, 0.9452], ["O", 0.5764, 0.2693, 0.631], ["O", 0.5631, 0.436, 0.6709], ["Si", 0.9644, 0.1987, 0.9243], ["Si", 0.3732, 0.7334, 0.6636], ["O", 0.776, 0.3314, 0.9115], ["O", 0.857, 0.19, 0.6312], ["O", 0.8855, 0.2156, 0.8206], ["O", 0.3745, 0.2518, 0.7695], ["Si", 0.4551, 0.4093, 0.6968], ["O", 0.9451, 0.6146, 0.8911], ["O", 0.8085, 0.9984, 0.6693], ["Si", 0.1292, 0.644, 0.8277], ["O", 0.8892, 0.1878, 0.8944], ["O", 0.9156, 0.8093, 0.9194], ["P", 0.5156, 0.3004, 0.7537], ["O", 0.8385, 0.6221, 0.6361], ["O", 0.6333, 0.9532, 0.9737], ["Si", 0.1309, 0.8198, 0.7268], ["O", 0.0098, 0.0815, 0.9275], ["O", 0.4592, 0.9043, 0.8808], ["O", 0.2338, 0.3935, 0.8418], ["O", 0.8591, 0.4215, 0.7549], ["O", 0.3617, 0.8744, 0.6587], ["O", 0.1349, 0.0541, 0.7892], ["Si", 0.4106, 0.4096, 0.9456], ["O", 0.8623, 0.6178, 0.7919]]}, "structure_after_r2scan": {"lattice_angstrom": [[9.567, 5.524, 0.0], [-9.567, 5.524, 0.0], [0.0, 0.0, 47.096]], "sites_fractional": [["Ga", 0.0034, 0.5006, 0.5954], ["Ga", 0.1673, 0.8356, 0.5989], ["Ga", 0.9887, 0.9867, 0.5937], ["Ga", 0.177, 0.3252, 0.5949], ["Ga", 0.3349, 0.6672, 0.5966], ["Ga", 0.3383, 0.177, 0.5974], ["Ga", 0.5016, 0.5019, 0.5919], ["Ga", 0.669, 0.8482, 0.5964], ["Ga", 0.5152, 0.9972, 0.596], ["Ga", 0.6646, 0.3303, 0.5959], ["Ga", 0.8397, 0.6665, 0.599], ["Ga", 0.8428, 0.1742, 0.5933], ["N", 0.1712, 0.6719, 0.5831], ["N", 0.3432, 0.0063, 0.5864], ["N", 0.1611, 0.1533, 0.5817], ["N", 0.3338, 0.4986, 0.5822], ["N", 0.4965, 0.8277, 0.5802], ["N", 0.5014, 0.3369, 0.581], ["N", 0.6707, 0.6736, 0.5857], ["N", 0.8333, 0.0037, 0.5797], ["N", 0.6704, 0.1685, 0.5815], ["N", 0.8314, 0.4958, 0.5822], ["N", 0.0016, 0.827, 0.5816], ["N", 0.0149, 0.3387, 0.5821], ["Ga", 0.1676, 0.6684, 0.5416], ["Ga", 0.3345, 0.0003, 0.5425], ["Ga", 0.1654, 0.1643, 0.5404], ["Ga", 0.3325, 0.5005, 0.5403], ["Ga", 0.4994, 0.8326, 0.54], ["Ga", 0.5003, 0.3329, 0.5399], ["Ga", 0.6693, 0.6694, 0.5416], ["Ga", 0.8331, 0.0004, 0.5396], ["Ga", 0.6667, 0.1668, 0.5405], ["Ga", 0.8328, 0.4994, 0.5412], ["Ga", 0.0004, 0.8315, 0.5409], ["Ga", 0.0022, 0.3346, 0.5406], ["N", 0.0, 0.5, 0.527], ["N", 0.1667, 0.8333, 0.527], ["N", 0.0, 0.0, 0.527], ["N", 0.1667, 0.3333, 0.527], ["N", 0.3333, 0.6667, 0.527], ["N", 0.3333, 0.1667, 0.527], ["N", 0.5, 0.5, 0.527], ["N", 0.6667, 0.8333, 0.527], ["N", 0.5, 0.0, 0.527], ["N", 0.6667, 0.3333, 0.527], ["N", 0.8333, 0.6667, 0.527], ["N", 0.8333, 0.1667, 0.527], ["Ga", 0.0, 0.5, 0.4855], ["Ga", 0.1667, 0.8333, 0.4855], ["Ga", 0.0, 0.0, 0.4855], ["Ga", 0.1667, 0.3333, 0.4855], ["Ga", 0.3333, 0.6667, 0.4855], ["Ga", 0.3333, 0.1667, 0.4855], ["Ga", 0.5, 0.5, 0.4855], ["Ga", 0.6667, 0.8333, 0.4855], ["Ga", 0.5, 0.0, 0.4855], ["Ga", 0.6667, 0.3333, 0.4855], ["Ga", 0.8333, 0.6667, 0.4855], ["Ga", 0.8333, 0.1667, 0.4855], ["N", 0.1667, 0.6667, 0.4719], ["N", 0.3333, 1.0, 0.4719], ["N", 0.1667, 0.1667, 0.4719], ["N", 0.3333, 0.5, 0.4719], ["N", 0.5, 0.8333, 0.4719], ["N", 0.5, 0.3333, 0.4719], ["N", 0.6667, 0.6667, 0.4719], ["N", 0.8333, 1.0, 0.4719], ["N", 0.6667, 0.1667, 0.4719], ["N", 0.8333, 0.5, 0.4719], ["N", 0.0, 0.8333, 0.4719], ["N", 1.0, 0.3333, 0.4719], ["Ga", 0.1667, 0.6667, 0.4303], ["Ga", 0.3333, 1.0, 0.4303], ["Ga", 0.1667, 0.1667, 0.4303], ["Ga", 0.3333, 0.5, 0.4303], ["Ga", 0.5, 0.8333, 0.4303], ["Ga", 0.5, 0.3333, 0.4303], ["Ga", 0.6667, 0.6667, 0.4303], ["Ga", 0.8333, 1.0, 0.4303], ["Ga", 0.6667, 0.1667, 0.4303], ["Ga", 0.8333, 0.5, 0.4303], ["Ga", 0.0, 0.8333, 0.4303], ["Ga", 1.0, 0.3333, 0.4303], ["N", 0.0, 0.5, 0.4167], ["N", 0.1667, 0.8333, 0.4167], ["N", 0.0, 0.0, 0.4167], ["N", 0.1667, 0.3333, 0.4167], ["N", 0.3333, 0.6667, 0.4167], ["N", 0.3333, 0.1667, 0.4167], ["N", 0.5, 0.5, 0.4167], ["N", 0.6667, 0.8333, 0.4167], ["N", 0.5, 0.0, 0.4167], ["N", 0.6667, 0.3333, 0.4167], ["N", 0.8333, 0.6667, 0.4167], ["N", 0.8333, 0.1667, 0.4167], ["Ga", 0.0, 0.5, 0.3752], ["Ga", 0.1667, 0.8333, 0.3752], ["Ga", 0.0, 0.0, 0.3752], ["Ga", 0.1667, 0.3333, 0.3752], ["Ga", 0.3333, 0.6667, 0.3752], ["Ga", 0.3333, 0.1667, 0.3752], ["Ga", 0.5, 0.5, 0.3752], ["Ga", 0.6667, 0.8333, 0.3752], ["Ga", 0.5, 0.0, 0.3752], ["Ga", 0.6667, 0.3333, 0.3752], ["Ga", 0.8333, 0.6667, 0.3752], ["Ga", 0.8333, 0.1667, 0.3752], ["N", 0.1667, 0.6667, 0.3616], ["N", 0.3333, 1.0, 0.3616], ["N", 0.1667, 0.1667, 0.3616], ["N", 0.3333, 0.5, 0.3616], ["N", 0.5, 0.8333, 0.3616], ["N", 0.5, 0.3333, 0.3616], ["N", 0.6667, 0.6667, 0.3616], ["N", 0.8333, 1.0, 0.3616], ["N", 0.6667, 0.1667, 0.3616], ["N", 0.8333, 0.5, 0.3616], ["N", 0.0, 0.8333, 0.3616], ["N", 1.0, 0.3333, 0.3616], ["H", 0.3333, 1.0, 0.3399], ["H", 0.1667, 0.1667, 0.3399], ["H", 0.3333, 0.5, 0.3399], ["H", 0.5, 0.8333, 0.3399], ["H", 0.6667, 0.6667, 0.3399], ["H", 0.6667, 0.1667, 0.3399], ["H", 0.8333, 0.5, 0.3399], ["H", 0.0, 0.8333, 0.3399], ["H", 1.0, 0.3333, 0.3399], ["Ga", 0.0011, 0.4957, 0.9954], ["Ga", 0.1616, 0.8288, 0.9997], ["Ga", 0.9897, 0.9937, 0.0012], ["Ga", 0.1807, 0.3444, 0.9977], ["Ga", 0.3226, 0.664, 0.9996], ["Ga", 0.3273, 0.1811, 0.9993], ["Ga", 0.507, 0.5067, 0.0016], ["Ga", 0.6654, 0.8444, 0.0022], ["Ga", 0.4906, 0.9747, 0.9973], ["Ga", 0.6625, 0.3295, 0.9992], ["Ga", 0.8357, 0.6705, 0.0037], ["Ga", 0.8273, 0.163, 0.0022], ["N", 0.1564, 0.6611, 0.0142], ["N", 0.3327, 0.0059, 0.0096], ["N", 0.1556, 0.1629, 0.0134], ["N", 0.341, 0.5043, 0.0148], ["N", 0.4924, 0.8217, 0.0165], ["N", 0.501, 0.334, 0.0137], ["N", 0.6729, 0.6776, 0.0135], ["N", 0.8322, 0.0038, 0.016], ["N", 0.6584, 0.1608, 0.0124], ["N", 0.8318, 0.4992, 0.0118], ["N", 0.0008, 0.8342, 0.0148], ["N", 0.9981, 0.3296, 0.0115], ["Ga", 0.1652, 0.6652, 0.0548], ["Ga", 0.334, 0.0014, 0.0534], ["Ga", 0.165, 0.1666, 0.0549], ["Ga", 0.334, 0.5012, 0.0552], ["Ga", 0.4982, 0.8317, 0.0562], ["Ga", 0.5002, 0.3329, 0.0551], ["Ga", 0.6668, 0.6683, 0.0555], ["Ga", 0.8335, 0.0008, 0.0564], ["Ga", 0.6647, 0.1652, 0.0544], ["Ga", 0.8342, 0.4991, 0.0544], ["Ga", 0.0012, 0.834, 0.0559], ["Ga", 0.0008, 0.3337, 0.054], ["N", 0.0, 0.5, 0.0687], ["N", 0.1667, 0.8333, 0.0687], ["N", 0.0, 0.0, 0.0687], ["N", 0.1667, 0.3333, 0.0687], ["N", 0.3333, 0.6667, 0.0687], ["N", 0.3333, 0.1667, 0.0687], ["N", 0.5, 0.5, 0.0687], ["N", 0.6667, 0.8333, 0.0687], ["N", 0.5, 0.0, 0.0687], ["N", 0.6667, 0.3333, 0.0687], ["N", 0.8333, 0.6667, 0.0687], ["N", 0.8333, 0.1667, 0.0687], ["Ga", 0.0, 0.5, 0.1103], ["Ga", 0.1667, 0.8333, 0.1103], ["Ga", 0.0, 0.0, 0.1103], ["Ga", 0.1667, 0.3333, 0.1103], ["Ga", 0.3333, 0.6667, 0.1103], ["Ga", 0.3333, 0.1667, 0.1103], ["Ga", 0.5, 0.5, 0.1103], ["Ga", 0.6667, 0.8333, 0.1103], ["Ga", 0.5, 0.0, 0.1103], ["Ga", 0.6667, 0.3333, 0.1103], ["Ga", 0.8333, 0.6667, 0.1103], ["Ga", 0.8333, 0.1667, 0.1103], ["N", 0.1667, 0.6667, 0.1239], ["N", 0.3333, 1.0, 0.1239], ["N", 0.1667, 0.1667, 0.1239], ["N", 0.3333, 0.5, 0.1239], ["N", 0.5, 0.8333, 0.1239], ["N", 0.5, 0.3333, 0.1239], ["N", 0.6667, 0.6667, 0.1239], ["N", 0.8333, 1.0, 0.1239], ["N", 0.6667, 0.1667, 0.1239], ["N", 0.8333, 0.5, 0.1239], ["N", 0.0, 0.8333, 0.1239], ["N", 1.0, 0.3333, 0.1239], ["Ga", 0.1667, 0.6667, 0.1654], ["Ga", 0.3333, 1.0, 0.1654], ["Ga", 0.1667, 0.1667, 0.1654], ["Ga", 0.3333, 0.5, 0.1654], ["Ga", 0.5, 0.8333, 0.1654], ["Ga", 0.5, 0.3333, 0.1654], ["Ga", 0.6667, 0.6667, 0.1654], ["Ga", 0.8333, 1.0, 0.1654], ["Ga", 0.6667, 0.1667, 0.1654], ["Ga", 0.8333, 0.5, 0.1654], ["Ga", 0.0, 0.8333, 0.1654], ["Ga", 1.0, 0.3333, 0.1654], ["N", 0.0, 0.5, 0.179], ["N", 0.1667, 0.8333, 0.179], ["N", 0.0, 0.0, 0.179], ["N", 0.1667, 0.3333, 0.179], ["N", 0.3333, 0.6667, 0.179], ["N", 0.3333, 0.1667, 0.179], ["N", 0.5, 0.5, 0.179], ["N", 0.6667, 0.8333, 0.179], ["N", 0.5, 0.0, 0.179], ["N", 0.6667, 0.3333, 0.179], ["N", 0.8333, 0.6667, 0.179], ["N", 0.8333, 0.1667, 0.179], ["Ga", 0.0, 0.5, 0.2206], ["Ga", 0.1667, 0.8333, 0.2206], ["Ga", 0.0, 0.0, 0.2206], ["Ga", 0.1667, 0.3333, 0.2206], ["Ga", 0.3333, 0.6667, 0.2206], ["Ga", 0.3333, 0.1667, 0.2206], ["Ga", 0.5, 0.5, 0.2206], ["Ga", 0.6667, 0.8333, 0.2206], ["Ga", 0.5, 0.0, 0.2206], ["Ga", 0.6667, 0.3333, 0.2206], ["Ga", 0.8333, 0.6667, 0.2206], ["Ga", 0.8333, 0.1667, 0.2206], ["N", 0.1667, 0.6667, 0.2342], ["N", 0.3333, 1.0, 0.2342], ["N", 0.1667, 0.1667, 0.2342], ["N", 0.3333, 0.5, 0.2342], ["N", 0.5, 0.8333, 0.2342], ["N", 0.5, 0.3333, 0.2342], ["N", 0.6667, 0.6667, 0.2342], ["N", 0.8333, 1.0, 0.2342], ["N", 0.6667, 0.1667, 0.2342], ["N", 0.8333, 0.5, 0.2342], ["N", 0.0, 0.8333, 0.2342], ["N", 1.0, 0.3333, 0.2342], ["H", 0.3333, 1.0, 0.2558], ["H", 0.1667, 0.1667, 0.2558], ["H", 0.3333, 0.5, 0.2558], ["H", 0.5, 0.8333, 0.2558], ["H", 0.6667, 0.6667, 0.2558], ["H", 0.6667, 0.1667, 0.2558], ["H", 0.8333, 0.5, 0.2558], ["H", 0.0, 0.8333, 0.2558], ["H", 1.0, 0.3333, 0.2558], ["O", 0.0141, 0.6342, 0.6798], ["O", 0.844, 0.1639, 0.9478], ["O", 0.3032, 0.0892, 0.6543], ["Si", 0.8924, 0.8618, 0.7143], ["O", 0.725, 0.615, 0.8396], ["O", 0.9634, 0.8985, 0.6829], ["O", 0.1427, 0.685, 0.7274], ["O", 0.0142, 0.4286, 0.71], ["Si", 0.8012, 0.2699, 0.8817], ["O", 0.4369, 0.8793, 0.77], ["O", 0.2325, 0.6287, 0.8492], ["O", 0.5275, 0.757, 0.7373], ["Si", 0.6935, 0.016, 0.9417], ["O", 0.4387, 0.3295, 0.9211], ["Si", 0.7844, 0.4652, 0.7798], ["O", 0.9099, 0.0465, 0.7868], ["O", 0.6519, 0.106, 0.6689], ["O", 0.2105, 0.6462, 0.9273], ["O", 0.6273, 0.4323, 0.7707], ["O", 0.0277, 0.4854, 0.8146], ["O", 0.5836, 0.0479, 0.9262], ["O", 0.7712, 0.3671, 0.8073], ["O", 0.1365, 0.8435, 0.637], ["O", 0.5567, 0.1974, 0.75], ["O", 0.4703, 0.5776, 0.8645], ["Si", 0.222, 0.246, 0.8445], ["O", 0.9457, 0.2434, 0.7497], ["Si", 0.4237, 0.2716, 0.8889], ["O", 0.7852, 0.5481, 0.9369], ["O", 0.3754, 0.6656, 0.6337], ["O", 0.8971, 0.9129, 0.9679], ["Si", 0.0021, 0.0174, 0.809], ["O", 0.5438, 0.5169, 0.964], ["O", 0.089, 0.3617, 0.9261], ["O", 0.7096, 0.0202, 0.7517], ["O", 0.0825, 0.1291, 0.6533], ["O", 0.5257, 0.7833, 0.6799], ["O", 0.2117, 0.7518, 0.801], ["Si", 0.2497, 0.2026, 0.6561], ["Si", 0.8449, 0.6547, 0.9069], ["O", 0.3072, 0.294, 0.6262], ["Si", 0.5737, 0.8771, 0.7607], ["O", 0.5457, 0.3885, 0.869], ["O", 0.2262, 0.9093, 0.7545], ["P", 0.7925, 0.414, 0.9408], ["O", 0.6672, 0.3133, 0.9596], ["O", 0.5507, 0.2221, 0.6897], ["O", 0.669, 0.1356, 0.8673], ["Si", 0.8778, 0.6957, 0.8233], ["O", 0.3512, 0.5082, 0.9315], ["Si", 0.5646, 0.7184, 0.7071], ["O", 0.3324, 0.235, 0.8234], ["O", 0.492, 0.3671, 0.7263], ["Si", 0.448, 0.0053, 0.9054], ["O", 0.2706, 0.2313, 0.8764], ["Si", 0.874, 0.0767, 0.7556], ["O", 0.6322, 0.8378, 0.7894], ["O", 0.31, 0.9202, 0.9245], ["Si", 0.6103, 0.5583, 0.8657], ["Si", 0.9153, 0.552, 0.653], ["O", 0.5037, 0.9362, 0.8256], ["O", 0.0125, 0.6919, 0.8369], ["Si", 0.7397, 0.0631, 0.649], ["O", 0.444, 0.137, 0.8921], ["Si", 0.3407, 0.5652, 0.8444], ["O", 0.3591, 0.033, 0.7995], ["Si", 0.6245, 0.3356, 0.6633], ["O", 0.5152, 0.9957, 0.7134], ["P", 0.6117, 0.1274, 0.6998], ["O", 0.4578, 0.5533, 0.7032], ["O", 0.8938, 0.9079, 0.6272], ["Si", 0.939, 0.9807, 0.6579], ["Si", 0.246, 0.9226, 0.6628], ["O", 0.066, 0.1215, 0.8366], ["Si", 0.3074, 0.8898, 0.7815], ["O", 0.6951, 0.6308, 0.8943], ["O", 0.1875, 0.5006, 0.9728], ["O", 0.36, 0.8086, 0.9697], ["O", 0.2058, 0.9088, 0.6962], ["O", 0.6283, 0.9519, 0.6253], ["Si", 0.5789, 0.9739, 0.8568], ["O", 0.9274, 0.4485, 0.9568], ["O", 0.8672, 0.3855, 0.8565], ["Si", 0.8927, 0.9282, 0.9338], ["O", 0.7568, 0.2275, 0.7134], ["O", 0.6507, 0.8759, 0.8494], ["Si", 0.2084, 0.5079, 0.9383], ["O", 0.7893, 0.413, 0.668], ["O", 0.7266, 0.7541, 0.709], ["O", 0.9181, 0.8571, 0.8197], ["O", 0.2951, 0.2956, 0.9686], ["O", 0.7399, 0.9159, 0.9259], ["O", 0.4328, 0.6601, 0.818], ["Si", 0.1056, 0.5883, 0.6995], ["P", 0.8875, 0.3543, 0.8243], ["Si", 0.5575, 0.8219, 0.8192], ["O", 0.2472, 0.6235, 0.6829], ["O", 0.9185, 0.9999, 0.7315], ["O", 0.9794, 0.7989, 0.73], ["O", 0.1136, 0.7787, 0.9624], ["Si", 0.3015, 0.1389, 0.7957], ["O", 0.3002, 0.293, 0.6849], ["Si", 0.892, 0.3342, 0.7324], ["O", 0.0071, 0.51, 0.6332], ["Si", 0.2426, 0.7858, 0.945], ["O", 0.5853, 0.276, 0.6313], ["O", 0.561, 0.4369, 0.6707], ["Si", 0.9656, 0.2071, 0.9222], ["Si", 0.3779, 0.7373, 0.6638], ["O", 0.7739, 0.3364, 0.9116], ["O", 0.8576, 0.1919, 0.6314], ["O", 0.8791, 0.2196, 0.8209], ["O", 0.3738, 0.2501, 0.7695], ["Si", 0.4527, 0.4108, 0.6964], ["O", 0.941, 0.6145, 0.8913], ["O", 0.8125, 0.0012, 0.6692], ["Si", 0.1264, 0.6476, 0.827], ["O", 0.8961, 0.2049, 0.8922], ["O", 0.9166, 0.8154, 0.9185], ["P", 0.5145, 0.3021, 0.7535], ["O", 0.8402, 0.6239, 0.636], ["O", 0.6399, 0.9607, 0.9735], ["Si", 0.1395, 0.8295, 0.7266], ["O", 0.0097, 0.0886, 0.9245], ["O", 0.4585, 0.9075, 0.8812], ["O", 0.2364, 0.3988, 0.8404], ["O", 0.8584, 0.4319, 0.7535], ["O", 0.3651, 0.8776, 0.6582], ["O", 0.1369, 0.0485, 0.7901], ["Si", 0.4102, 0.4127, 0.9454], ["O", 0.8585, 0.6231, 0.7917]]}, "definitions": "The barrier for holes is the channel's valence edge less the insulator's, and that for electrons is the insulator's conduction edge less the channel's. By our own rule, the glass's valence edge passes over one filled level for every 20 anions, which in oxides usually puts it 0.2 to 0.7 eV under the highest, and with nitrogen can put it further. Its conduction edge passes over up to as many empty levels that are spread over fewer than ten atoms.", "run_times": ["r²SCAN and HSE06 on the channel's crystal (4 atoms): 11 s on 16 vCPUs (Intel Xeon).", "melt, quench and vibrations of the glass with PET-MAD, 6 runs (116 atoms): 1,612 to 3,331 s each on 4 vCPUs (AMD EPYC, Intel Xeon).", "r²SCAN relaxation of the glass in the DFT code, 6 runs (116 atoms): 200 to 483 s each on 16 vCPUs (AMD EPYC).", "levels of the glass in the DFT code, once with HSE06 and twice with dielectric-dependent PBE0, 6 runs (116 atoms): 255 to 432 s each on 16 vCPUs (AMD EPYC, Intel Xeon).", "melt and quench of the insulator on the channel with PET-MAD, 10 runs (299 atoms): 1,452 to 3,161 s each on 16 vCPUs (AMD EPYC).", "r²SCAN relaxation of the stack in the DFT code, 10 runs (389 atoms): 347 to 1,696 s each on 16 vCPUs (AMD EPYC, Intel Xeon)."]}